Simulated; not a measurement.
{"formula": "Mg4P6N12S", "space_group": "I-43m", "property": "shifts of the vibrations at Γ with pressure", "method": {"name": "harmonic modes at Γ, from force constants by perturbation theory in r²SCAN, in cells with 2% less and more volume, with the shape and atoms relaxed", "program": "The DFT code, with our own scripts for the modes and their slopes", "known_error": "In our tests on 14 insulators without moments, half of 62 measured slopes, all under 10 cm⁻¹ per GPa, were met within 0.4, and nine in ten within 1.1."}, "notes": ["A Grüneisen parameter is −d ln ν/d ln V, and a slope is that times the frequency over the bulk modulus, both at zero pressure and 0 K.", "Polar modes are taken at their transverse frequencies.", "In our tests, two codes' Grüneisen parameters differed by up to 0.15 for lines above 170 cm⁻¹, and mostly by up to 0.4 for those from 90 to 150, and none under 90 was compared.", "The remaining notes are on the crystal's structure and ground state.", "The gap in r²SCAN is typically 20 to 30% too narrow, by our tests."], "structure": {"cell": {"a": 8.285}, "sites": [["Mg", "8c", 0.1713, 0.1713, 0.1713], ["P", "12d", 0.25, 0.5, 0], ["N", "24g", 0.1428, 0.1428, 0.4173], ["S", "2a", 0, 0, 0]], "relaxed_in": "r²SCAN", "starting_structure": "a measured one from the Crystallography Open Database"}, "values": {"highest_mode_slope_cm-1_per_GPa": 5.7, "highest_mode_gruneisen_parameter": 0.74, "least_gruneisen_parameter_of_modes_from_50_cm-1": -0.86, "modes": [{"frequency_cm-1": 173, "symmetry": "T1", "allowed_in": "neither Raman nor infrared", "gruneisen_parameter": -0.86, "slope_cm-1_per_GPa": -1.0, "kinetic_energy_and_motion": "Mg 38%, N 38%, P 25%"}, {"frequency_cm-1": 190, "symmetry": "T2", "allowed_in": "Raman and infrared", "gruneisen_parameter": 0.16, "slope_cm-1_per_GPa": 0.2, "kinetic_energy_and_motion": "S 47%, Mg 35%"}, {"frequency_cm-1": 214, "symmetry": "T2", "allowed_in": "Raman and infrared", "gruneisen_parameter": -0.31, "slope_cm-1_per_GPa": -0.4, "kinetic_energy_and_motion": "N 58%, Mg 21%"}, {"frequency_cm-1": 287, "symmetry": "E", "allowed_in": "Raman", "gruneisen_parameter": 1.21, "slope_cm-1_per_GPa": 2.3, "kinetic_energy_and_motion": "Mg 95%"}, {"frequency_cm-1": 296, "symmetry": "A2", "allowed_in": "neither Raman nor infrared", "gruneisen_parameter": -0.17, "slope_cm-1_per_GPa": -0.3, "kinetic_energy_and_motion": "P 78%, N 22%"}, {"frequency_cm-1": 300, "symmetry": "T1", "allowed_in": "neither Raman nor infrared", "gruneisen_parameter": 0.24, "slope_cm-1_per_GPa": 0.5, "kinetic_energy_and_motion": "N 44%, Mg 32%, P 25%"}, {"frequency_cm-1": 308, "symmetry": "A1", "allowed_in": "Raman", "gruneisen_parameter": 1.95, "slope_cm-1_per_GPa": 3.9, "kinetic_energy_and_motion": "Mg 76%, N 24%"}, {"frequency_cm-1": 314, "symmetry": "T2", "allowed_in": "Raman and infrared", "gruneisen_parameter": 1.67, "slope_cm-1_per_GPa": 3.4, "kinetic_energy_and_motion": "Mg 49%, N 29%"}, {"frequency_cm-1": 346, "symmetry": "T2", "allowed_in": "Raman and infrared", "gruneisen_parameter": 2.24, "slope_cm-1_per_GPa": 5.0, "kinetic_energy_and_motion": "Mg 51%, S 27%, N 20%"}, {"frequency_cm-1": 397, "symmetry": "T1", "allowed_in": "neither Raman nor infrared", "gruneisen_parameter": 0.62, "slope_cm-1_per_GPa": 1.6, "kinetic_energy_and_motion": "N 47%, P 37%, Mg 16%"}, {"frequency_cm-1": 404, "symmetry": "E", "allowed_in": "Raman", "gruneisen_parameter": 0.42, "slope_cm-1_per_GPa": 1.1, "kinetic_energy_and_motion": "N 78%, P 21%"}, {"frequency_cm-1": 432, "symmetry": "A1", "allowed_in": "Raman", "gruneisen_parameter": 0.58, "slope_cm-1_per_GPa": 1.6, "kinetic_energy_and_motion": "N 80%, Mg 20%"}, {"frequency_cm-1": 450, "symmetry": "T2", "allowed_in": "Raman and infrared", "gruneisen_parameter": 0.57, "slope_cm-1_per_GPa": 1.7, "kinetic_energy_and_motion": "N 76%"}, {"frequency_cm-1": 532, "symmetry": "T1", "allowed_in": "neither Raman nor infrared", "gruneisen_parameter": 0.5, "slope_cm-1_per_GPa": 1.7, "kinetic_energy_and_motion": "P 54%, N 33%"}, {"frequency_cm-1": 567, "symmetry": "T2", "allowed_in": "Raman and infrared", "gruneisen_parameter": 0.79, "slope_cm-1_per_GPa": 2.9, "kinetic_energy_and_motion": "P 49%, N 47%"}, {"frequency_cm-1": 603, "symmetry": "T2", "allowed_in": "Raman and infrared", "gruneisen_parameter": 0.86, "slope_cm-1_per_GPa": 3.4, "kinetic_energy_and_motion": "N 46%, P 45%"}, {"frequency_cm-1": 674, "symmetry": "E", "allowed_in": "Raman", "gruneisen_parameter": 0.35, "slope_cm-1_per_GPa": 1.5, "kinetic_energy_and_motion": "P 50%, N 47%"}, {"frequency_cm-1": 715, "symmetry": "A1", "allowed_in": "Raman", "gruneisen_parameter": 1.35, "slope_cm-1_per_GPa": 6.3, "kinetic_energy_and_motion": "N 96%"}, {"frequency_cm-1": 735, "symmetry": "T1", "allowed_in": "neither Raman nor infrared", "gruneisen_parameter": 1.25, "slope_cm-1_per_GPa": 6.0, "kinetic_energy_and_motion": "N 72%, P 28%"}, {"frequency_cm-1": 759, "symmetry": "E", "allowed_in": "Raman", "gruneisen_parameter": 1.51, "slope_cm-1_per_GPa": 7.5, "kinetic_energy_and_motion": "N 83%, P 16%"}, {"frequency_cm-1": 851, "symmetry": "T2", "allowed_in": "Raman and infrared", "gruneisen_parameter": 1.07, "slope_cm-1_per_GPa": 6.0, "kinetic_energy_and_motion": "P 57%, N 43%; stretches P–N"}, {"frequency_cm-1": 898, "symmetry": "T2", "allowed_in": "Raman and infrared", "gruneisen_parameter": 1.01, "slope_cm-1_per_GPa": 5.9, "kinetic_energy_and_motion": "N 51%, P 49%; stretches P–N"}, {"frequency_cm-1": 983, "symmetry": "A2", "allowed_in": "neither Raman nor infrared", "gruneisen_parameter": 1.0, "slope_cm-1_per_GPa": 6.4, "kinetic_energy_and_motion": "N 78%, P 22%; stretches P–N"}, {"frequency_cm-1": 1035, "symmetry": "T2", "allowed_in": "Raman and infrared", "gruneisen_parameter": 0.97, "slope_cm-1_per_GPa": 6.5, "kinetic_energy_and_motion": "N 84%, P 16%; stretches P–N"}, {"frequency_cm-1": 1050, "symmetry": "T1", "allowed_in": "neither Raman nor infrared", "gruneisen_parameter": 0.96, "slope_cm-1_per_GPa": 6.6, "kinetic_energy_and_motion": "N 84%, P 16%; stretches P–N"}, {"frequency_cm-1": 1141, "symmetry": "E", "allowed_in": "Raman", "gruneisen_parameter": 0.73, "slope_cm-1_per_GPa": 5.4, "kinetic_energy_and_motion": "N 89%; stretches P–N"}, {"frequency_cm-1": 1165, "symmetry": "T1", "allowed_in": "neither Raman nor infrared", "gruneisen_parameter": 0.74, "slope_cm-1_per_GPa": 5.7, "kinetic_energy_and_motion": "N 84%, P 16%; stretches P–N"}], "bulk_modulus_GPa": 153}, "ground_state": {"method": "r²SCAN", "program": "dft", "energy_above_hull_meV_per_atom": 0, "magnetic_order": "none"}, "notes_on_the_results": {"notes": ["A separate calculation of its harmonic spectrum, by frozen waves, found no imaginary mode at its own wavevectors."]}, "run_times": {"this_property": ["r²SCAN relaxation in a fixed cell, 3 runs (23 atoms, 6×6×6 k-mesh): from 10 s (4 steps) to 16 s (5 steps) on 16 vCPUs (AMD EPYC), summing to 38 s.", "r²SCAN DFPT Γ-point phonons with their ground state, 3 runs (23 atoms, 32 k-points): 17 to 27 s each on 16 vCPUs (AMD EPYC), summing to 64 s.", "Together these used 27 vCPU-minutes."]}}